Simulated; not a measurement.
{"formula": "CuZnF5", "space_group": "P2_1/c", "property": "infrared spectrum", "method": {"name": "r²SCAN, from the harmonic vibrations at Γ and the Born charges, with those charges from Berry phases, and with the electronic permittivity in HSE06", "program": "dft", "known_error": "In our tests of r²SCAN on 200 measured infrared and Raman lines of 41 crystals, half of the frequencies were within 1.6% and nine in ten within 7%, soft ones worst, but no intensity was compared with a measurement; none of those tests was on a magnet."}, "notes": ["In our tests HSE06's electronic permittivity was 5% below the measured one in MnO, and 7 to 25% below PBEsol+U's in four oxides.", "By symmetry, the optical modes are 21Ag + 21Bg, seen in Raman spectra alone; and 20Au + 19Bu, seen in infrared spectra alone.", "Only a few kinds of bond are examined in naming a mode's motion, so it may also stretch others.", "The lines are at their harmonic, transverse frequencies. Stability away from Γ wasn't calculated. Intensities are areas, averaged over directions and for a mole of the formula as it's written. A relative one has the largest as 100, and is null where symmetry forbids the line. Brackets give the direction of the field that is absorbed. Only the main shares of the kinetic energy are given.", "The remaining notes are on the crystal's structure and ground state.", "r²SCAN can choose the wrong magnetic order, or give one to a crystal that really has none."], "caution": "Some of these results are doubtful; see the notes after them.", "structure": {"cell": {"a": 5.01, "b": 9.583, "c": 7.162, "beta": 110.31}, "sites": [["Cu", "4e", 0.089, 0.2446, 0.4035], ["Zn", "4e", 0.4827, 0.0088, 0.7409], ["F", "4e", 0.1327, 0.5873, 0.2008], ["F", "4e", 0.1133, 0.1935, 0.6612], ["F", "4e", 0.2391, 0.6491, 0.6446], ["F", "4e", 0.3327, 0.1044, 0.01], ["F", "4e", 0.4032, 0.1187, 0.4522]], "relaxed_in": "r²SCAN", "starting_structure": "a calculated one from the Materials Project"}, "values": {"infrared_active_lines": 39, "strongest_line_cm-1": 574, "its_intensity_km_per_mol": 313, "total_intensity_km_per_mol": 1915, "highest_polar_longitudinal_frequency_cm-1": 642, "lines": [{"frequency_cm-1": 27, "symmetry": "Ag", "relative_intensity": null, "raman_active": true, "kinetic_energy": "F 51%, Cu 30%, Zn 18%"}, {"frequency_cm-1": 62, "symmetry": "Bg", "relative_intensity": null, "raman_active": true, "kinetic_energy": "F 92%"}, {"frequency_cm-1": 70, "symmetry": "Au (∥ b)", "relative_intensity": 3, "raman_active": false, "kinetic_energy": "Zn 83%"}, {"frequency_cm-1": 74, "symmetry": "Au (∥ b)", "relative_intensity": 0, "raman_active": false, "kinetic_energy": "F 96%"}, {"frequency_cm-1": 74, "symmetry": "Ag", "relative_intensity": null, "raman_active": true, "kinetic_energy": "F 46%, Zn 31%, Cu 23%"}, {"frequency_cm-1": 87, "symmetry": "Bg", "relative_intensity": null, "raman_active": true, "kinetic_energy": "F 57%, Zn 43%"}, {"frequency_cm-1": 101, "symmetry": "Bu (⊥ b)", "relative_intensity": 23, "raman_active": false, "kinetic_energy": "Zn 59%, F 28%"}, {"frequency_cm-1": 101, "symmetry": "Ag", "relative_intensity": null, "raman_active": true, "kinetic_energy": "F 55%, Zn 43%"}, {"frequency_cm-1": 101, "symmetry": "Bu (⊥ b)", "relative_intensity": 3, "raman_active": false, "kinetic_energy": "F 79%, Zn 17%"}, {"frequency_cm-1": 102, "symmetry": "Bg", "relative_intensity": null, "raman_active": true, "kinetic_energy": "Zn 46%, F 34%, Cu 19%"}, {"frequency_cm-1": 108, "symmetry": "Au (∥ b)", "relative_intensity": 2, "raman_active": false, "kinetic_energy": "F 84%, Zn 15%"}, {"frequency_cm-1": 114, "symmetry": "Bg", "relative_intensity": null, "raman_active": true, "kinetic_energy": "Zn 48%, F 43%"}, {"frequency_cm-1": 119, "symmetry": "Ag", "relative_intensity": null, "raman_active": true, "kinetic_energy": "Zn 44%, F 36%, Cu 21%"}, {"frequency_cm-1": 123, "symmetry": "Au (∥ b)", "relative_intensity": 12, "raman_active": false, "kinetic_energy": "F 50%, Zn 43%"}, {"frequency_cm-1": 132, "symmetry": "Ag", "relative_intensity": null, "raman_active": true, "kinetic_energy": "F 88%"}, {"frequency_cm-1": 135, "symmetry": "Bu (⊥ b)", "relative_intensity": 4, "raman_active": false, "kinetic_energy": "F 81%"}, {"frequency_cm-1": 139, "symmetry": "Bg", "relative_intensity": null, "raman_active": true, "kinetic_energy": "F 71%, Zn 23%"}, {"frequency_cm-1": 145, "symmetry": "Au (∥ b)", "relative_intensity": 7, "raman_active": false, "kinetic_energy": "F 60%, Zn 32%"}, {"frequency_cm-1": 154, "symmetry": "Bu (⊥ b)", "relative_intensity": 12, "raman_active": false, "kinetic_energy": "F 50%, Zn 46%"}, {"frequency_cm-1": 158, "symmetry": "Ag", "relative_intensity": null, "raman_active": true, "kinetic_energy": "F 69%, Zn 18%"}, {"frequency_cm-1": 164, "symmetry": "Bg", "relative_intensity": null, "raman_active": true, "kinetic_energy": "F 60%, Zn 35%"}, {"frequency_cm-1": 173, "symmetry": "Bu (⊥ b)", "relative_intensity": 10, "raman_active": false, "kinetic_energy": "F 70%, Zn 25%"}, {"frequency_cm-1": 174, "symmetry": "Au (∥ b)", "relative_intensity": 2, "raman_active": false, "kinetic_energy": "F 80%"}, {"frequency_cm-1": 175, "symmetry": "Ag", "relative_intensity": null, "raman_active": true, "kinetic_energy": "Zn 67%, F 19%"}, {"frequency_cm-1": 178, "symmetry": "Ag", "relative_intensity": null, "raman_active": true, "kinetic_energy": "F 83%"}, {"frequency_cm-1": 180, "symmetry": "Au (∥ b)", "relative_intensity": 2, "raman_active": false, "kinetic_energy": "F 92%"}, {"frequency_cm-1": 182, "symmetry": "Bg", "relative_intensity": null, "raman_active": true, "kinetic_energy": "F 61%, Cu 36%"}, {"frequency_cm-1": 184, "symmetry": "Bu (⊥ b)", "relative_intensity": 2, "raman_active": false, "kinetic_energy": "F 90%"}, {"frequency_cm-1": 193, "symmetry": "Ag", "relative_intensity": null, "raman_active": true, "kinetic_energy": "F 92%"}, {"frequency_cm-1": 195, "symmetry": "Bu (⊥ b)", "relative_intensity": 0, "raman_active": false, "kinetic_energy": "F 91%"}, {"frequency_cm-1": 206, "symmetry": "Bg", "relative_intensity": null, "raman_active": true, "kinetic_energy": "F 75%"}, {"frequency_cm-1": 216, "symmetry": "Bg", "relative_intensity": null, "raman_active": true, "kinetic_energy": "F 93%"}, {"frequency_cm-1": 219, "symmetry": "Bu (⊥ b)", "relative_intensity": 6, "raman_active": false, "kinetic_energy": "F 74%, Cu 23%"}, {"frequency_cm-1": 222, "symmetry": "Au (∥ b)", "relative_intensity": 25, "raman_active": false, "kinetic_energy": "F 58%, Zn 35%"}, {"frequency_cm-1": 227, "symmetry": "Ag", "relative_intensity": null, "raman_active": true, "kinetic_energy": "F 92%"}, {"frequency_cm-1": 227, "symmetry": "Au (∥ b)", "relative_intensity": 6, "raman_active": false, "kinetic_energy": "F 85%"}, {"frequency_cm-1": 227, "symmetry": "Bu (⊥ b)", "relative_intensity": 3, "raman_active": false, "kinetic_energy": "F 87%"}, {"frequency_cm-1": 235, "symmetry": "Bg", "relative_intensity": null, "raman_active": true, "kinetic_energy": "F 87%"}, {"frequency_cm-1": 237, "symmetry": "Ag", "relative_intensity": null, "raman_active": true, "kinetic_energy": "F 91%"}, {"frequency_cm-1": 242, "symmetry": "Bg", "relative_intensity": null, "raman_active": true, "kinetic_energy": "F 90%"}, {"frequency_cm-1": 245, "symmetry": "Au (∥ b)", "relative_intensity": 3, "raman_active": false, "kinetic_energy": "F 85%"}, {"frequency_cm-1": 248, "symmetry": "Ag", "relative_intensity": null, "raman_active": true, "kinetic_energy": "F 78%, Cu 17%"}, {"frequency_cm-1": 259, "symmetry": "Au (∥ b)", "relative_intensity": 1, "raman_active": false, "kinetic_energy": "F 76%, Cu 22%"}, {"frequency_cm-1": 267, "symmetry": "Bu (⊥ b)", "relative_intensity": 34, "raman_active": false, "kinetic_energy": "F 69%, Cu 20%"}, {"frequency_cm-1": 268, "symmetry": "Bg", "relative_intensity": null, "raman_active": true, "kinetic_energy": "F 73%, Zn 24%"}, {"frequency_cm-1": 274, "symmetry": "Au (∥ b)", "relative_intensity": 1, "raman_active": false, "kinetic_energy": "F 76%, Cu 22%"}, {"frequency_cm-1": 276, "symmetry": "Ag", "relative_intensity": null, "raman_active": true, "kinetic_energy": "F 66%, Cu 28%"}, {"frequency_cm-1": 285, "symmetry": "Bu (⊥ b)", "relative_intensity": 2, "raman_active": false, "kinetic_energy": "F 70%, Cu 22%"}, {"frequency_cm-1": 293, "symmetry": "Bu (⊥ b)", "relative_intensity": 20, "raman_active": false, "kinetic_energy": "F 65%, Zn 32%"}, {"frequency_cm-1": 296, "symmetry": "Ag", "relative_intensity": null, "raman_active": true, "kinetic_energy": "F 71%, Cu 20%"}, {"frequency_cm-1": 297, "symmetry": "Bg", "relative_intensity": null, "raman_active": true, "kinetic_energy": "F 92%"}, {"frequency_cm-1": 301, "symmetry": "Bg", "relative_intensity": null, "raman_active": true, "kinetic_energy": "Cu 47%, F 38%, Zn 16%"}, {"frequency_cm-1": 304, "symmetry": "Au (∥ b)", "relative_intensity": 1, "raman_active": false, "kinetic_energy": "F 84%", "motion": "stretches Zn–F"}, {"frequency_cm-1": 304, "symmetry": "Bu (⊥ b)", "relative_intensity": 14, "raman_active": false, "kinetic_energy": "F 69%, Cu 30%"}, {"frequency_cm-1": 323, "symmetry": "Ag", "relative_intensity": null, "raman_active": true, "kinetic_energy": "F 80%, Cu 17%"}, {"frequency_cm-1": 331, "symmetry": "Ag", "relative_intensity": null, "raman_active": true, "kinetic_energy": "F 50%, Cu 28%, Zn 21%"}, {"frequency_cm-1": 336, "symmetry": "Bg", "relative_intensity": null, "raman_active": true, "kinetic_energy": "F 49%, Cu 35%, Zn 16%"}, {"frequency_cm-1": 336, "symmetry": "Bu (⊥ b)", "relative_intensity": 0, "raman_active": false, "kinetic_energy": "F 70%, Cu 17%"}, {"frequency_cm-1": 340, "symmetry": "Au (∥ b)", "relative_intensity": 0, "raman_active": false, "kinetic_energy": "F 51%, Cu 32%, Zn 17%"}, {"frequency_cm-1": 400, "symmetry": "Au (∥ b)", "relative_intensity": 15, "raman_active": false, "kinetic_energy": "Cu 64%, F 33%", "motion": "stretches Cu–F"}, {"frequency_cm-1": 400, "symmetry": "Bg", "relative_intensity": null, "raman_active": true, "kinetic_energy": "Cu 64%, F 35%", "motion": "stretches Cu–F"}, {"frequency_cm-1": 401, "symmetry": "Bu (⊥ b)", "relative_intensity": 46, "raman_active": false, "kinetic_energy": "F 84%", "motion": "stretches Cu–F"}, {"frequency_cm-1": 408, "symmetry": "Au (∥ b)", "relative_intensity": 4, "raman_active": false, "kinetic_energy": "F 72%, Cu 25%", "motion": "stretches Cu–F"}, {"frequency_cm-1": 445, "symmetry": "Bg", "relative_intensity": null, "raman_active": true, "kinetic_energy": "F 96%", "motion": "stretches Cu–F and Zn–F"}, {"frequency_cm-1": 460, "symmetry": "Au (∥ b)", "relative_intensity": 11, "raman_active": false, "kinetic_energy": "F 92%", "motion": "stretches Cu–F"}, {"frequency_cm-1": 466, "symmetry": "Ag", "relative_intensity": null, "raman_active": true, "kinetic_energy": "F 90%", "motion": "stretches Cu–F and Zn–F"}, {"frequency_cm-1": 485, "symmetry": "Bg", "relative_intensity": null, "raman_active": true, "kinetic_energy": "F 91%", "motion": "stretches Cu–F"}, {"frequency_cm-1": 493, "symmetry": "Bu (⊥ b)", "relative_intensity": 54, "raman_active": false, "kinetic_energy": "F 77%, Cu 21%", "motion": "stretches Cu–F"}, {"frequency_cm-1": 502, "symmetry": "Ag", "relative_intensity": null, "raman_active": true, "kinetic_energy": "F 79%, Cu 21%", "motion": "stretches Cu–F"}, {"frequency_cm-1": 544, "symmetry": "Bu (⊥ b)", "relative_intensity": 6, "raman_active": false, "kinetic_energy": "F 89%", "motion": "stretches Cu–F and Zn–F"}, {"frequency_cm-1": 546, "symmetry": "Bg", "relative_intensity": null, "raman_active": true, "kinetic_energy": "F 88%", "motion": "stretches Cu–F"}, {"frequency_cm-1": 551, "symmetry": "Ag", "relative_intensity": null, "raman_active": true, "kinetic_energy": "F 89%", "motion": "stretches Cu–F and Zn–F"}, {"frequency_cm-1": 553, "symmetry": "Au (∥ b)", "relative_intensity": 22, "raman_active": false, "kinetic_energy": "F 89%", "motion": "stretches Cu–F"}, {"frequency_cm-1": 562, "symmetry": "Au (∥ b)", "relative_intensity": 87, "raman_active": false, "kinetic_energy": "F 84%", "motion": "stretches Cu–F"}, {"frequency_cm-1": 565, "symmetry": "Ag", "relative_intensity": null, "raman_active": true, "kinetic_energy": "F 91%", "motion": "stretches Cu–F and Zn–F"}, {"frequency_cm-1": 574, "symmetry": "Bu (⊥ b)", "relative_intensity": 100, "raman_active": false, "kinetic_energy": "F 84%, Cu 16%", "motion": "stretches Cu–F"}, {"frequency_cm-1": 577, "symmetry": "Ag", "relative_intensity": null, "raman_active": true, "kinetic_energy": "F 84%, Cu 15%", "motion": "stretches Cu–F"}, {"frequency_cm-1": 577, "symmetry": "Au (∥ b)", "relative_intensity": 1, "raman_active": false, "kinetic_energy": "F 95%", "motion": "stretches Cu–F"}, {"frequency_cm-1": 584, "symmetry": "Bu (⊥ b)", "relative_intensity": 67, "raman_active": false, "kinetic_energy": "F 87%", "motion": "stretches Zn–F and Cu–F"}, {"frequency_cm-1": 591, "symmetry": "Bg", "relative_intensity": null, "raman_active": true, "kinetic_energy": "F 92%", "motion": "stretches Cu–F and Zn–F"}, {"frequency_cm-1": 605, "symmetry": "Bg", "relative_intensity": null, "raman_active": true, "kinetic_energy": "F 81%, Cu 18%", "motion": "stretches Cu–F"}]}, "ground_state": {"method": "r²SCAN", "program": "dft", "energy_above_hull_meV_per_atom": 42, "magnetic_order": "antiferromagnetic"}, "notes_on_the_results": {"notes": ["The second strongest line, at 562 cm⁻¹, is 87% as strong as the strongest, so a small error could make them change places.", "The Born charges, as means over directions and each element's atoms, are 2.79 for Cu, 2.62 for Zn and −1.08 for F. A line's dipole needn't follow from the mean Born charges, since their principal values run from −2.26 to −0.35 for F.", "The remaining notes are on the crystal's structure and ground state.", "Without a U, the gap in r²SCAN of a compound with moments on an open d shell can be several times too narrow."]}, "run_times": {"this_property": ["r²SCAN finite-difference Γ-point phonons with their ground state (28 atoms, 90 k-points, spin-polarised): 71 min on 16 vCPUs (Intel Xeon).", "r²SCAN single point with Berry-phase polarisation, 43 runs (28 atoms, 192 k-points, spin-polarised): 74 s to 3.2 min each on 16 vCPUs (Intel Xeon), summing to 96 min.", "HSE06 single point (28 atoms, 36 k-points, spin-polarised): 4.0 min on 16 vCPUs (Intel Xeon).", "HSE06 DFPT permittivity and Born charges with their ground state (28 atoms, 36 k-points, further k-points of its own for the field's response, spin-polarised): 21 min on 32 vCPUs (Intel Xeon).", "Together these used 57 vCPU-hours."]}}